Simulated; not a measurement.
{"formula": "Cs3TlGe2O7", "space_group": "C2/c", "property": "electric field gradients and quadrupole couplings", "method": {"name": "r²SCAN", "program": "dft", "known_error": "In our tests on 74 crystals, 83 quadrupole couplings of various elements lay typically 10% from the measured ones, and within 25% four times in five, though small ones can be far off."}, "notes": ["The gradients are for atoms at rest. Vzz is the tensor's principal value of largest size. A coupling is the size of eQVzz/h, for the isotope's tabulated quadrupole moment Q (Stone, IAEA, INDC(NDS)-0833, 2021). A site's number counts its element's sites in the structure's order.", "Spin–orbit coupling is left out, which can move the gradients at and beside Tl. In our tests it moved some heavy elements' by next to nothing, and Bi's in Bi₂Se₃ by over half.", "We haven't compared a gradient at Tl with measurement, so the known error doesn't cover it.", "The remaining notes are on the crystal's structure and ground state.", "The gap in r²SCAN is typically 20 to 30% too narrow, by our tests."], "caution": "Some of these results are doubtful; see the notes after them.", "structure": {"cell": {"a": 9.818, "b": 17.924, "c": 7.815, "beta": 126.63}, "sites": [["Cs", "4e", 0, 0.0031, 0.25], ["Cs", "8f", 0.2138, 0.1975, 0.7299], ["Tl", "4e", 0, 0.445, 0.25], ["Ge", "8f", 0.1748, 0.3953, 0.7504], ["O", "4e", 0, 0.6342, 0.25], ["O", "8f", 0.1258, 0.3638, 0.5044], ["O", "8f", 0.1396, 0.1417, 0.0368], ["O", "8f", 0.1861, 0.4946, 0.7485]], "relaxed_in": "r²SCAN", "starting_structure": "a guess, made by putting other elements into another crystal's structure, and relaxing or resizing it with learned potentials"}, "values": {"sites": {"Cs1": {"Vzz_1e21_V_per_m2": -4.98, "asymmetry": 0.29, "isotope": "133Cs", "quadrupole_coupling_size_MHz": 0.413, "highest_NQR_line_MHz": 0.088}, "Cs2": {"Vzz_1e21_V_per_m2": 6.8, "asymmetry": 0.73, "isotope": "133Cs", "quadrupole_coupling_size_MHz": 0.564, "highest_NQR_line_MHz": 0.114}, "Tl": {"Vzz_1e21_V_per_m2": 7.55, "asymmetry": 0.35}, "Ge": {"Vzz_1e21_V_per_m2": -9.74, "asymmetry": 0.54, "isotope": "73Ge", "quadrupole_coupling_size_MHz": 46.1, "highest_NQR_line_MHz": 7.51}, "O1": {"Vzz_1e21_V_per_m2": 11.9, "asymmetry": 0.41, "Vzz_axis": "along a", "isotope": "17O", "quadrupole_coupling_size_MHz": 7.38, "highest_NQR_line_MHz": 2.15}, "O2": {"Vzz_1e21_V_per_m2": -8.93, "asymmetry": 1.0, "isotope": "17O", "quadrupole_coupling_size_MHz": 5.53, "highest_NQR_line_MHz": 1.46}, "O3": {"Vzz_1e21_V_per_m2": 9.98, "asymmetry": 0.07, "Vzz_axis": "towards a neighbouring Ge", "isotope": "17O", "quadrupole_coupling_size_MHz": 6.17, "highest_NQR_line_MHz": 1.85}, "O4": {"Vzz_1e21_V_per_m2": -9.46, "asymmetry": 0.97, "Vzz_axis": "at 90° to its shortest bond (to Ge)", "isotope": "17O", "quadrupole_coupling_size_MHz": 5.86, "highest_NQR_line_MHz": 1.56}}}, "ground_state": {"method": "r²SCAN", "program": "dft", "energy_above_hull_meV_per_atom": 0, "magnetic_order": "none"}, "notes_on_the_results": {"notes": ["By Löwdin's projections, O1's p orbital along the axis of Vzz holds 1.49 electrons, and the two across it 1.79 each on average; O3's p orbital along the axis of Vzz holds 1.50 electrons, and the two across it 1.75 each on average; O4's p orbital along the axis of Vzz holds 1.81 electrons, and the two across it 1.58 each on average. These counts move charge from anions to cations, so they compare only between sites with like neighbours, and to about 0.03 electron. In our tests such counts followed large changes of a gradient, but not always those of about 10%.", "Where the asymmetry is near 1, Vzz's sign and axis say little."]}, "run_times": {"this_property": ["r²SCAN single point with electric field gradients (26 atoms, 75 k-points): 22 s on 16 vCPUs (Intel Xeon).", "r²SCAN single point (26 atoms, 75 k-points): 26 s on 16 vCPUs (Intel Xeon).", "Together these used 13 vCPU-minutes."]}}